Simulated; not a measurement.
{"formula": "BeTe0.631Se0.369", "space_group": "F-43m", "property": "random alloy", "of": {"alloy": "BeTe1-xSex", "x": 0.369}, "method": {"name": "r²SCAN on a special quasirandom cell of 130 atoms, at 0 K and without the entropy of mixing; the gap is HSE06's without spin–orbit coupling, self-consistent on one k-point, plus what a dense mesh adds in the end members, and with degenerate band edges averaged", "program": "The DFT code, and icet 4.0 for the arrangement", "known_error": "In our tests on 14 alloys of tetrahedral semiconductors, the gap (with spin–orbit coupling, where that was calculated) was on average 0.2 eV narrower than the measured one (mostly at low temperature); and outside the nitrides the bowing was on average 0.1 eV off, and usually too small."}, "notes": ["The distances are means over each shared site's 4 nearest atoms.", "The formation energy is relative to hcp Be, trigonal Te and trigonal Se."], "values": {"band_gap_eV": 2.78, "band_gap_with_spin_orbit_eV": 2.54, "gap_type": "indirect", "valence_top_at": "Γ", "conduction_bottom_at": "X", "bowing_at_this_x_eV": 0.89, "end_members_gaps_in_this_structure_eV": {"BeTe": 2.7, "BeSe": 3.49}, "mixing_energy_meV_per_atom": 31.8, "interaction_parameter_eV_per_shared_site": 0.273, "formation_energy_eV_per_atom": -0.608, "density_g_per_cm3": 4.79, "volume_Å3_per_atom": 20.55, "volume_above_vegards_law_percent": 0.1, "mean_nearest_neighbour_distances_Å": {"Be–Te": 2.43, "Be–Se": 2.28}}, "structure": {"cell": {"a": 5.478}, "sites": [["Be", "4a", 0, 0, 0], [{"Te": 0.631, "Se": 0.369}, "4c", 0.25, 0.25, 0.25]], "relaxed_in": "r²SCAN", "starting_structure": "one between the relaxed BeTe and BeSe, both begun in the structure of BeTe, which is a calculated one from the Materials Project"}, "ground_state": {"method": "r²SCAN", "program": "dft", "energy_above_hull_meV_per_atom": 32}, "notes_on_the_results": {"notes": ["The gap with spin–orbit coupling is HSE06's, less the 0.24 eV that the coupling takes from r²SCAN's gap in this cell.", "The structure is the supercell's average, in BeTe's symmetry, and the atoms lie up to 0.22 Å from its sites. A learned potential took the relaxation's first steps, and DFT finished it."]}, "run_times": {"this_property": ["r²SCAN single point, 3 runs (2 atoms): from 3 s (5×5×5 k-mesh) to 4 s (9×9×9 k-mesh) on 4 vCPUs (Intel Xeon), summing to 11 s.", "r²SCAN relaxation (2 atoms, 6×6×6 k-mesh, 4 steps): 5 s on 4 vCPUs (Intel Xeon).", "r²SCAN single point with band energies, 2 runs (2 atoms, 6×6×6 k-mesh): 4 s (bands at 5 k-points) and 6 s (bands at 52 k-points) on 4 vCPUs (Intel Xeon).", "r²SCAN+SOC single point with band energies, 2 runs (2 atoms, 5×5×5 k-mesh): 4 s (bands at 9 k-points) and 5 s (with a search for the band edges over many further k-points) on 4 vCPUs (Intel Xeon).", "The learned potential PET-MAD, first guess at the structure, which DFT may not use (2 atoms): 9 s on 4 vCPUs (AMD EPYC).", "r²SCAN single point, 4 runs (2 atoms): from 4 s (7×7×7 k-mesh, spin-polarised) to 9 s (520 k-points) on 4 vCPUs (AMD EPYC), summing to 25 s.", "r²SCAN relaxation (2 atoms, 7×7×7 k-mesh, 4 steps): 5 s on 4 vCPUs (AMD EPYC).", "r²SCAN relaxation (130 atoms, 2×2×2 k-mesh, 4 steps): 2.4 min on 16 vCPUs (AMD EPYC).", "r²SCAN single point with band energies, 4 runs (2 atoms): from 3 s (7×7×7 k-mesh, bands at 68 k-points) to 6 s (65 k-points, bands at 2 k-points) on 4 vCPUs (AMD EPYC), summing to 18 s.", "r²SCAN single point with band energies (130 atoms, 1 k-point, bands at 4 k-points): 43 s on 16 vCPUs (AMD EPYC).", "The learned potential PET-MAD, relaxations of the shaken end members, with the choice of their supercell (130 atoms): 77 s on 4 vCPUs (AMD EPYC).", "HSE06 single point with band energies, 4 runs (2 atoms, bands at 2 k-points): from 5 s (6×6×6 k-mesh) to 10 s (65 k-points) on 16 vCPUs (AMD EPYC), summing to 28 s.", "icet and the learned potential PET-MAD, search for a special quasirandom structure, and its relaxation to start DFT from (130 atoms): 55 s on 4 vCPUs (AMD EPYC).", "r²SCAN+SOC single point with band energies, 2 runs (2 atoms, 65 k-points, bands at 2 k-points): 7 to 9 s each on 4 vCPUs (AMD EPYC).", "r²SCAN+SOC single point with band energies (130 atoms, 1 k-point, bands at 2 k-points): 2.6 min on 16 vCPUs (AMD EPYC).", "HSE06 single point with unfolded bands (130 atoms, 1 k-point, bands at 2 k-points): 27 min on 32 vCPUs (AMD EPYC).", "Together these used 16 vCPU-hours.", "Of these, the runs added for a random alloy's supercell (methods run: r²SCAN, a learned potential, HSE06, r²SCAN+SOC) used 16 vCPU-hours.", "A calculation may also rest on runs that weren't added for it.", "Its runs, timed or not, include those on its pure end members."]}}